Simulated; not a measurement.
{"formula": "Y3Cu2Si3", "space_group": "Cmcm", "property": "Bader charges", "method": {"name": "r²SCAN, with Bader's analysis of the density", "program": "our DFT code", "known_error": "In our tests on over 100 crystals, our DFT code's and VASP's mean charges of an element differed by 0.01 e in the median, and by about 0.3 e at most, in perchlorates, where our DFT code's match a calculation with all the electrons."}, "notes": ["Sites are numbered by element in the order of the structure's list, and are given only where an element's atoms differ by 0.05 e or more.", "A Bader charge is not an oxidation state: in a salt it's usually smaller, and in an alloy it also counts how the atoms share the space.", "Our own script averages the atoms' charges, and gives any maximum of the density on a bond between two like atoms of a non-metal or metalloid to those atoms.", "Electrons between the atoms, as in an electride, count as an atom's unless the density has a maximum there."], "values": {"mean_charges_e": {"Y": 1.68, "Cu": -0.81, "Si": -1.14}, "charges_of_unlike_sites_e": {"Si1": -1.48, "Si2": -0.97}, "mean_basin_volumes_Å3": {"Y": 16.0, "Cu": 18.3, "Si": 24.1}}, "structure": {"cell": {"a": 4.06, "b": 10.551, "c": 14.651}, "sites": [["Y", "4c", 0, 0.0725, 0.25], ["Y", "8f", 0, 0.3596, 0.0958], ["Cu", "8f", 0, 0.3502, 0.617], ["Si", "4c", 0, 0.7873, 0.25], ["Si", "8f", 0, 0.0807, 0.0553]], "relaxed_in": "r²SCAN", "starting_structure": "a calculated one from the Alexandria database"}, "ground_state": {"method": "r²SCAN", "program": "our DFT code", "energy_above_hull_meV_per_atom": 54, "magnetic_order": "none"}, "run_times": {"this_property": ["Our DFT code, r²SCAN single point with Bader charges (16 atoms, 288 k-points): 23 s on 16 vCPUs (AMD EPYC)."]}}